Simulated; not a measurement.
{"material": "I4/mcm Ta₅Si₃(110) on P4₂/mnm Ti₂N(110)", "family": "joints between two conductors", "design": {"substrate": "Ti2N", "film": "Ta5Si3", "fit": 1}, "method": "One abrupt interface between two stoichiometric slabs in vacuum, at 0 K, with the film strained to the substrate. Indices are on the axes of each space group's standard setting. Each crystal was relaxed beforehand in r²SCAN+rVV10 in VASP. The learned potential PET-MAD ranked its faces and endings, and with D3 chose the arrangement, and but for magnetic metals and some other magnets set the film's thinning and inner displacements and each slab's far face, which DFT holds as they are. r²SCAN+rVV10 in our DFT code (PAW, 480 eV, dipole correction) relaxed up to 6 Å on each side of the interface, and the same atoms of each slab alone, for up to three pairs of endings. The values are those of the pair with the highest work of separation less the cost of its two cuts, which is the potential's less what the bare slabs gain in DFT.", "check_against_measurements": {"summary": "The works were compared with published values for 30 pairs. The 6 pairs of solid elements, whose values rest on estimated surface energies, were 0.27 J/m² off (root mean square), but the 24 of a metal on a carbide, nitride or boride, mostly measured as liquid drops and then raised by 28% (the median by which the solid metals' calculated surface energies exceed their liquids' measured surface tensions), were 1.3 J/m² too high on average, and their differences hardly beat predicting none (1.15 against 1.26 J/m²). The work functions of 41 faces, nearly all of elements, were 0.31 eV off, and 0.11 eV too low on average. Works between other compounds, and the distance, are unchecked. About a fifth of the library was added after this comparison: most of its magnets, ordered alloys and semimetals, every crystal of over 24 atoms, and those with Pr, Nd or a noble gas.", "properties": {"work of separation": {"bar": "missed, with an error in a change of 1.18 J/m², against a bar of 0.45 and 1.44 for predicting no change", "least_change_taken_as_resolved": "1.45 J/m²"}, "contact potential": {"bar": "missed, with an error in a change of 0.41 eV, against a bar of 0.30 and 0.82 for predicting no change", "least_change_taken_as_resolved": "0.45 eV"}}}, "warnings": ["Nothing tests how far the two crystals would react in time, or whether this interface could be grown. Other faces, endings or oxygen contents can give very different values."], "substrate": {"formula": "Ti2N", "space_group": "P4_2/mnm", "lattice_lengths_A": [4.933, 4.933, 3.024], "face": "(110)", "cells_in_the_ending": 1, "outer_planes_before_relaxing": "Ti, Ti₂N₂ at 1.4 Å, Ti at 2.8 Å", "on_the_relaxed_bare_face": "each element's outermost atom lies at a depth of 0.0 Å for Ti and 1.2 Å for N", "bare_work_function_eV": 3.68}, "film": {"formula": "Ta5Si3", "space_group": "I4/mcm", "lattice_lengths_A": [9.935, 9.935, 5.081], "face": "(110)", "cells_in_the_ending": 1, "outer_planes_before_relaxing": "Ta₂, Ta₂Si at 1.0 Å, Si₂ at 2.1 Å", "on_the_relaxed_bare_face": "each element's outermost atom lies at a depth of 0.0 Å for Ta and 0.5 Å for Si", "note": "The lattice lengths are the unstrained crystal's, and the bare levels the strained film's.", "bare_work_function_eV": 4.28}, "fit": "3 cells of Ta₅Si₃(110) on 5 of Ti₂N(110), with [1-1-1] along [1-11], in 105.5 Å² and 216 atoms; the film is strained by +2.9% and −4.3% in the plane and +0.6% along its normal", "values": {"work_of_separation_J_per_m2": 4.47, "shortest_distance_across_A": 2.35, "contact_potential_eV": 0.6}, "standard_errors": {"work_of_separation_J_per_m2": 0.03, "contact_potential_eV": 0.07, "shortest_distance_across_A": 0.07}, "definitions": {"work_of_separation_J_per_m2": "The energy to part the interface into two relaxed slabs, with the film still strained.", "shortest_distance_across_A": "The shortest distance between an atom of the substrate and one of the film.", "contact_potential_eV": "The film's work function less the substrate's, on the bare faces that join.", "standard_errors": "Rough allowances for tied endings, a field in a slab, charge in r²SCAN's bands or a semimetal's gap on the k-mesh. They aren't statistical, and leave out the method's own error."}, "search": ["the learned potential PET-MAD, with D3's dispersion, relaxed 72 placings of 9 pairs of endings, and has a work of separation of 4.69 J/m² for this one", "Ti₂N ends, before relaxing and in one cell of its face, in Ti, Ti₂N₂ at 1.4 Å, Ti at 2.8 Å", "Ta₅Si₃ ends, before relaxing and in one cell of its face, in Ta₂, Ta₂Si at 1.0 Å, Si₂ at 2.1 Å"], "other_endings": ["in the same DFT with Ti₂N ending in Ti, Ti at 0.7 Å, Ti₂N₂ at 2.1 Å and Ta₅Si₃ ending in Ta₂Si, Ta₂ at 1.1 Å, Ta₂Si₂ at 2.5 Å, which ranks 0.12 J/m² behind: contact potential +0.73 eV and work of separation 4.41 J/m², with a bare work function of 3.41 eV for Ti₂N, a bare work function of 4.14 eV for Ta₅Si₃ and Si–Ti nearest across (its joined cell's furthest atom, of Ta, moved 0.25 Å)", "in the same DFT with Ti₂N ending in Ti, Ti at 0.7 Å, Ti₂N₂ at 2.1 Å and Ta₅Si₃ ending in Si₂, Ta₂Si at 1.1 Å, Ta₂ at 2.1 Å, which ranks 0.34 J/m² behind: contact potential +1.54 eV and work of separation 4.19 J/m², with a bare work function of 3.41 eV for Ti₂N, a bare work function of 4.94 eV for Ta₅Si₃ and Si–Ti nearest across (its joined cell's furthest atom, of Ti, moved 0.92 Å)", "another pair of endings ties with the first, in this ranking or in the potential's alone, so its values could have come first"], "bonding": "shortest distance across 2.35 Å (Si–Ti, the film's atom first); contacts within 1.17 times their covalent radii and 0.7 Å of both atoms' shortest: Si–Ti 4.7 per nm² at 2.35–2.67 Å, Ta–N 5.7 per nm² at 2.37–2.73 Å, Ta–Ti 28.4 per nm² at 2.73–3.39 Å", "structure": {"cell_A": [[3.024, 6.977, 0.0], [-12.094, 6.977, 0.0], [0.0, 0.0, 40.32]], "symbols": "Ti Ti Ti N N Ti Ti Ti Ti N N Ti Ti Ti Ti N N Ti Ti Ti Ti N N Ti Ti Ti Ti N N Ti Ti Ti Ti N N Ti Ti Ti Ti N N Ti Ti Ti Ti N N Ti Ti Ti Ti N N Ti Ti Ti Ti N N Ti Ti Ti Ti N N Ti Ti Ti Ti N N Ti Ti Ti Ti N N Ti Ti Ti Ti N N Ti Ti Ti Ti N N Ti Ti Ti Ti N N Ti Ti Ti Ti N N Ti Ti Ti Ti N N Ti Ti Ti Ti N N Ti Ti Ti Ti N N Ti Ta Ta Si Si Ta Ta Si Ta Ta Si Si Ta Ta Si Ta Ta Ta Ta Si Si Ta Ta Si Ta Ta Si Si Ta Ta Si Ta Ta Ta Ta Si Si Ta Ta Si Ta Ta Si Si Ta Ta Si Ta Ta Ta Ta Si Si Ta Ta Si Ta Ta Si Si Ta Ta Si Ta Ta Ta Ta Si Si Ta Ta Si Ta Ta Si Si Ta Ta Si Ta Ta Ta Ta Si Si Ta Ta Si Ta Ta Si Si Ta Ta Si Ta Ta", "substrate_atoms": 120, "positions_from_the_learned_potential_A": [[-9.07, 6.96, 6.73], [-7.56, 9.07, 8.1], [-7.56, 11.84, 8.1], [-9.07, 10.45, 8.0], [-7.56, 6.97, 8.02], [-9.07, 6.97, 9.46], [-9.07, 10.46, 10.13], [-7.56, 12.53, 11.53], [-7.56, 8.39, 11.53], [-9.07, 6.97, 11.52], [-7.56, 10.46, 11.54], [-9.07, 10.46, 12.93], [-9.07, 6.98, 13.58], [-7.56, 9.05, 14.99], [-7.56, 11.88, 15.0], [-9.07, 10.47, 14.99], [-7.56, 6.99, 15.01], [-9.07, 7.02, 16.43], [-9.07, 10.46, 17.05], [-7.48, 12.55, 18.52], [-7.48, 8.36, 18.62], [-9.07, 7.04, 18.56], [-7.51, 10.45, 18.48], [-9.07, 10.47, 19.75], [-6.05, 6.96, 6.73], [-4.54, 9.07, 8.1], [-7.56, 4.87, 8.1], [-6.05, 10.45, 8.0], [-4.54, 6.97, 8.02], [-6.05, 6.97, 9.46], [-6.05, 10.46, 10.13], [-7.56, 5.56, 11.53], [-4.54, 8.39, 11.53], [-6.05, 6.97, 11.52], [-4.54, 10.46, 11.54], [-6.05, 10.46, 12.93], [-6.05, 6.98, 13.58], [-4.53, 9.03, 15.0], [-7.56, 4.92, 14.99], [-6.04, 10.47, 14.99], [-4.53, 6.95, 15.01], [-6.04, 6.94, 16.42], [-6.07, 10.47, 17.02], [-7.59, 5.59, 18.37], [-4.53, 8.42, 18.27], [-6.03, 6.95, 18.6], [-4.47, 10.49, 18.33], [-5.87, 10.44, 19.76], [-3.02, 6.96, 6.73], [-1.51, 9.07, 8.1], [-4.53, 4.87, 8.1], [-3.02, 10.45, 8.0], [-1.51, 6.97, 8.02], [-3.02, 6.97, 9.46], [-3.02, 10.46, 10.13], [-4.54, 5.56, 11.53], [-1.51, 8.39, 11.53], [-3.02, 6.97, 11.52], [-4.54, 3.48, 11.54], [-3.02, 10.46, 12.93], [-3.02, 6.98, 13.58], [-1.51, 9.05, 14.95], [-4.54, 4.9, 14.95], [-3.03, 10.46, 14.96], [-1.52, 6.99, 15.01], [-3.02, 6.98, 16.44], [-5.99, 3.5, 16.99], [-4.51, 5.63, 18.7], [-1.54, 8.32, 18.7], [-3.02, 6.97, 18.72], [-4.54, 3.48, 18.41], [-6.03, 3.5, 19.73], [-9.07, 13.94, 6.73], [-10.58, 9.07, 8.1], [1.51, 4.87, 8.1], [-0.0, 3.48, 8.0], [-10.58, 6.97, 8.02], [-9.07, 13.95, 9.46], [-0.0, 3.48, 10.13], [1.51, 5.56, 11.53], [-10.58, 8.39, 11.53], [-9.07, 13.95, 11.52], [-10.58, 10.46, 11.54], [0.0, 3.49, 12.93], [0.0, 0.0, 13.58], [-10.58, 9.04, 15.0], [1.52, 4.9, 15.0], [-0.01, 3.49, 14.99], [-10.58, 6.97, 15.02], [-9.07, 13.92, 16.44], [0.02, 3.47, 17.02], [1.43, 5.59, 18.58], [-10.66, 8.37, 18.53], [-9.07, 13.88, 18.57], [1.46, 3.49, 18.48], [-0.17, 3.52, 19.77], [0.0, 6.96, 6.73], [-1.51, 2.09, 8.1], [-1.51, 4.87, 8.1], [-3.02, 3.48, 8.0], [1.51, 6.97, 8.02], [-0.0, 6.97, 9.46], [-3.02, 3.48, 10.13], [-1.51, 5.56, 11.53], [-1.51, 1.41, 11.53], [0.0, 6.97, 11.52], [-1.51, 3.48, 11.54], [-3.02, 3.49, 12.93], [-0.0, 6.98, 13.58], [-1.51, 2.06, 14.98], [-1.51, 4.92, 15.0], [-3.01, 3.49, 14.96], [1.52, 6.96, 15.01], [-0.0, 7.02, 16.41], [-3.08, 3.48, 16.99], [-1.51, 5.54, 18.28], [-1.48, 1.38, 18.38], [-0.01, 7.01, 18.57], [-1.58, 3.46, 18.33], [-3.06, 3.48, 19.73], [-0.78, 3.53, 33.47], [-10.36, 10.42, 33.47], [0.62, 5.77, 33.59], [0.34, 1.21, 33.59], [-8.91, 12.95, 32.24], [-9.28, 7.99, 32.24], [-9.1, 10.47, 31.25], [0.32, 2.08, 31.03], [0.64, 4.9, 31.03], [-10.61, 6.98, 30.12], [-8.09, 6.98, 30.1], [-8.96, 11.89, 29.06], [-9.24, 9.03, 29.06], [0.48, 3.49, 28.88], [0.3, 1.0, 28.0], [0.66, 5.98, 28.0], [-10.35, 10.5, 26.55], [-0.78, 3.45, 26.55], [-8.98, 12.77, 26.55], [-9.21, 8.15, 26.55], [0.66, 5.99, 25.1], [0.29, 1.01, 25.11], [0.48, 3.5, 24.23], [-9.23, 8.99, 24.11], [-8.96, 11.93, 24.11], [-8.1, 6.92, 23.03], [-10.61, 6.97, 23.03], [0.7, 4.97, 22.02], [0.44, 2.05, 22.01], [-9.11, 10.45, 22.07], [-9.24, 7.69, 20.85], [-8.94, 13.27, 20.82], [-5.82, 3.53, 33.47], [-3.31, 3.44, 33.47], [-4.42, 5.77, 33.59], [-1.68, 8.19, 33.59], [-1.85, 5.97, 32.24], [0.79, 7.99, 32.24], [-2.04, 3.49, 31.25], [-1.7, 9.05, 31.03], [-4.4, 4.9, 31.03], [-0.53, 6.98, 30.12], [1.99, 6.98, 30.1], [-1.9, 4.92, 29.06], [-2.18, 2.06, 29.06], [-4.56, 3.49, 28.88], [-1.71, 7.98, 28.0], [-4.38, 5.98, 28.0], [-3.3, 3.52, 26.55], [-5.82, 3.45, 26.55], [-1.92, 5.8, 26.55], [0.87, 8.15, 26.55], [-4.38, 5.98, 25.11], [-1.72, 7.97, 25.11], [-4.56, 3.48, 24.23], [-2.18, 2.09, 24.04], [-1.89, 4.93, 24.06], [2.0, 7.03, 23.03], [-0.54, 7.0, 23.01], [-4.34, 4.91, 21.99], [-1.76, 9.03, 21.99], [-1.8, 3.52, 21.86], [0.65, 7.91, 20.94], [-1.88, 6.04, 20.94], [-7.83, 10.51, 33.47], [-5.32, 10.42, 33.47], [-9.46, 5.77, 33.59], [-6.72, 8.19, 33.59], [-6.89, 5.97, 32.24], [-4.24, 7.99, 32.24], [-4.06, 10.47, 31.25], [-6.74, 9.05, 31.03], [-6.42, 11.88, 31.03], [-5.57, 6.98, 30.12], [-3.05, 6.98, 30.1], [-6.94, 4.92, 29.06], [-4.2, 9.03, 29.06], [-6.58, 10.46, 28.88], [-6.75, 7.98, 28.0], [-9.42, 5.98, 28.0], [-5.32, 10.5, 26.55], [-7.84, 10.43, 26.55], [-6.96, 5.8, 26.55], [-4.17, 8.15, 26.55], [-9.41, 5.97, 25.11], [-6.75, 7.97, 25.1], [-6.57, 10.46, 24.23], [-4.2, 9.02, 24.05], [-6.94, 4.88, 24.05], [-3.05, 6.97, 23.03], [-5.56, 6.95, 23.02], [-6.54, 11.91, 22.0], [-6.8, 8.99, 22.02], [-4.29, 10.44, 21.86], [-4.25, 7.92, 20.95], [-6.75, 6.04, 20.94]], "relaxed_positions_A": [[-9.07, 6.96, 6.73], [-7.56, 9.07, 8.1], [-7.56, 11.84, 8.1], [-9.07, 10.45, 8.0], [-7.56, 6.97, 8.02], [-9.07, 6.97, 9.46], [-9.07, 10.46, 10.13], [-7.56, 12.53, 11.53], [-7.56, 8.39, 11.53], [-9.07, 6.97, 11.52], [-7.56, 10.46, 11.54], [-9.07, 10.46, 12.93], [-9.07, 6.98, 13.58], [-7.56, 9.05, 14.99], [-7.57, 11.88, 15.0], [-9.07, 10.46, 15.0], [-7.56, 6.98, 15.01], [-9.07, 7.01, 16.43], [-9.07, 10.46, 17.07], [-7.49, 12.55, 18.53], [-7.51, 8.35, 18.6], [-9.08, 7.02, 18.56], [-7.52, 10.46, 18.49], [-9.07, 10.47, 19.77], [-6.05, 6.96, 6.73], [-4.54, 9.07, 8.1], [-7.56, 4.87, 8.1], [-6.05, 10.45, 8.0], [-4.54, 6.97, 8.02], [-6.05, 6.97, 9.46], [-6.05, 10.46, 10.13], [-7.56, 5.56, 11.53], [-4.54, 8.39, 11.53], [-6.05, 6.97, 11.52], [-4.54, 10.46, 11.54], [-6.05, 10.46, 12.93], [-6.05, 6.98, 13.58], [-4.53, 9.04, 15.0], [-7.56, 4.91, 14.99], [-6.04, 10.46, 14.99], [-4.53, 6.96, 15.02], [-6.04, 6.95, 16.42], [-6.06, 10.47, 17.04], [-7.6, 5.59, 18.4], [-4.56, 8.4, 18.32], [-6.07, 6.94, 18.58], [-4.47, 10.48, 18.37], [-5.91, 10.43, 19.8], [-3.02, 6.96, 6.73], [-1.51, 9.07, 8.1], [-4.53, 4.87, 8.1], [-3.02, 10.45, 8.0], [-1.51, 6.97, 8.02], [-3.02, 6.97, 9.46], [-3.02, 10.46, 10.13], [-4.54, 5.56, 11.53], [-1.51, 8.39, 11.53], [-3.02, 6.97, 11.52], [-4.54, 3.48, 11.54], [-3.02, 10.46, 12.93], [-3.02, 6.98, 13.58], [-1.51, 9.05, 14.96], [-4.54, 4.91, 14.96], [-3.03, 10.46, 14.97], [-1.52, 6.99, 15.02], [-3.02, 6.97, 16.45], [-6.0, 3.49, 17.01], [-4.51, 5.64, 18.71], [-1.54, 8.31, 18.71], [-3.03, 6.97, 18.74], [-4.54, 3.49, 18.44], [-6.03, 3.49, 19.76], [-9.07, 13.94, 6.73], [-10.58, 9.07, 8.1], [1.51, 4.87, 8.1], [-0.0, 3.48, 8.0], [-10.58, 6.97, 8.02], [-9.07, 13.95, 9.46], [-0.0, 3.48, 10.13], [1.51, 5.56, 11.53], [-10.58, 8.39, 11.53], [-9.07, 13.95, 11.52], [-10.58, 10.46, 11.54], [0.0, 3.49, 12.93], [0.0, 0.0, 13.58], [-10.57, 9.05, 15.0], [1.51, 4.91, 15.0], [-0.0, 3.49, 14.99], [-10.58, 6.98, 15.02], [-9.07, 13.93, 16.44], [0.01, 3.48, 17.04], [1.45, 5.59, 18.58], [-10.64, 8.37, 18.52], [-9.06, 13.9, 18.57], [1.47, 3.49, 18.49], [-0.14, 3.51, 19.81], [0.0, 6.96, 6.73], [-1.51, 2.09, 8.1], [-1.51, 4.87, 8.1], [-3.02, 3.48, 8.0], [1.51, 6.97, 8.02], [0.0, 6.97, 9.46], [-3.02, 3.48, 10.13], [-1.51, 5.56, 11.53], [-1.51, 1.41, 11.53], [0.0, 6.97, 11.52], [-1.51, 3.48, 11.54], [-3.02, 3.49, 12.93], [0.0, 6.98, 13.58], [-1.51, 2.06, 14.99], [-1.52, 4.91, 15.0], [-3.02, 3.49, 14.97], [1.51, 6.97, 15.02], [-0.0, 7.0, 16.42], [-3.07, 3.48, 17.02], [-1.49, 5.55, 18.33], [-1.47, 1.38, 18.41], [0.02, 7.01, 18.57], [-1.58, 3.47, 18.37], [-3.05, 3.49, 19.76], [-0.77, 3.54, 33.53], [-10.36, 10.42, 33.53], [0.62, 5.77, 33.65], [0.34, 1.21, 33.65], [-8.9, 12.95, 32.3], [-9.28, 7.99, 32.3], [-9.09, 10.47, 31.31], [0.32, 2.08, 31.09], [0.64, 4.9, 31.09], [-10.6, 6.98, 30.18], [-8.08, 6.98, 30.16], [-8.95, 11.9, 29.12], [-9.23, 9.04, 29.12], [0.49, 3.49, 28.94], [0.31, 1.0, 28.06], [0.66, 5.98, 28.06], [-10.35, 10.5, 26.61], [-0.77, 3.46, 26.61], [-8.97, 12.78, 26.61], [-9.21, 8.16, 26.61], [0.67, 5.99, 25.15], [0.29, 1.0, 25.15], [0.48, 3.5, 24.27], [-9.23, 8.97, 24.14], [-8.95, 11.96, 24.13], [-8.08, 6.93, 23.05], [-10.6, 6.98, 23.05], [0.7, 4.97, 22.04], [0.45, 2.04, 22.03], [-9.1, 10.46, 22.11], [-9.25, 7.71, 20.88], [-8.93, 13.27, 20.85], [-5.81, 3.54, 33.53], [-3.3, 3.45, 33.53], [-4.42, 5.77, 33.65], [-1.67, 8.19, 33.65], [-1.84, 5.97, 32.3], [0.8, 7.99, 32.3], [-2.04, 3.49, 31.31], [-1.69, 9.06, 31.09], [-4.39, 4.9, 31.09], [-0.53, 6.98, 30.18], [1.99, 6.98, 30.16], [-1.9, 4.92, 29.12], [-2.17, 2.06, 29.12], [-4.55, 3.49, 28.94], [-1.71, 7.98, 28.06], [-4.38, 5.98, 28.06], [-3.29, 3.53, 26.61], [-5.81, 3.46, 26.61], [-1.92, 5.8, 26.61], [0.87, 8.16, 26.61], [-4.37, 5.98, 25.15], [-1.72, 7.98, 25.15], [-4.55, 3.49, 24.26], [-2.16, 2.08, 24.09], [-1.89, 4.93, 24.11], [2.0, 7.02, 23.05], [-0.54, 6.99, 23.06], [-4.35, 4.92, 22.02], [-1.74, 9.03, 22.02], [-1.79, 3.52, 21.91], [0.64, 7.95, 20.98], [-1.87, 6.03, 21.01], [-7.83, 10.51, 33.53], [-5.32, 10.42, 33.53], [-9.46, 5.77, 33.65], [-6.71, 8.19, 33.65], [-6.88, 5.97, 32.3], [-4.24, 7.99, 32.3], [-4.05, 10.47, 31.31], [-6.73, 9.06, 31.09], [-6.41, 11.88, 31.09], [-5.56, 6.98, 30.18], [-3.04, 6.98, 30.16], [-6.94, 4.92, 29.12], [-4.19, 9.04, 29.12], [-6.57, 10.47, 28.94], [-6.75, 7.98, 28.06], [-9.42, 5.98, 28.06], [-5.31, 10.5, 26.61], [-7.83, 10.43, 26.61], [-6.96, 5.8, 26.61], [-4.17, 8.16, 26.61], [-9.4, 5.98, 25.15], [-6.75, 7.96, 25.15], [-6.56, 10.47, 24.26], [-4.19, 9.02, 24.11], [-6.94, 4.9, 24.09], [-3.04, 6.98, 23.08], [-5.55, 6.96, 23.06], [-6.53, 11.92, 22.02], [-6.78, 9.0, 22.05], [-4.28, 10.44, 21.91], [-4.22, 7.93, 21.01], [-6.73, 6.01, 20.98]], "largest_force_eV_per_A": 0.025}, "run_times": ["structure search with the learned potential PET-MAD and D3 (216 atoms): 644 s on 16 vCPUs (AMD EPYC).", "r²SCAN+rVV10 relaxation of a slab in our DFT code, 9 runs (96 to 216 atoms): 64 to 1,821 s each on 16 vCPUs (AMD EPYC, Intel Xeon).", "r²SCAN+rVV10 single point of a slab in our DFT code, 8 runs (96 to 216 atoms): 30 to 803 s each on 16 vCPUs (AMD EPYC, Intel Xeon)."]}